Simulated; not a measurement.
{"formula": "Bi4Te3S3", "space_group": "R3m", "property": "lattice thermal conductivity", "of": {"temperature_K": 300}, "method": {"name": "the phonons' Boltzmann equation with three-phonon, four-phonon and isotope scattering, and wave-like tunnelling between branches, on forces from r²SCAN+rVV10", "program": "The DFT code, phono3py 4.13 and FourPhonon 1.3, with our own scripts for the force constants", "known_error": "In our test of r²SCAN+rVV10 near 300 K on 14 crystals of layers or chains, and none of molecules, it was typically a factor of 1.4 from the measured value, and mostly too high."}, "notes": ["Te and S are ordered here on sites with like surroundings, over which a real sample may mix them at random. The conductivity is the ordered model's. Scattering by disorder is left out, so the disordered alloy's may be several times lower, above all where it mixes unlike masses.", "The conductivity is a mean over directions, for the perfect lattice as it is at 0 K, whether or not that survives to this temperature.", "The force constants were fitted to the forces in 142 randomly displaced supercells, with Born charges found by perturbation theory with r²SCAN.", "The strongest bonds set the cubic forces' share, which says little of a loosely held atom.", "The carriers' medians are weighted by the heat that each mode carries, and that of the free path needn't be the product of the other two. These medians follow whichever modes still carry the heat, so more scattering can raise them.", "Branches are counted from the lowest at each wavevector.", "The phonons' mesh has 1,089 wavevectors, and a listed mode's share of the heat is that of all its equivalent wavevectors together. The modes nearest Γ also stand for the longer waves that the mesh misses, so their shares, and those of the lowest frequencies, depend on the mesh.", "Tunnelling between branches is in the conductivity, and is left out of the shares of the heat and of the medians.", "The grains' walls are taken to scatter every phonon.", "An element's sites are numbered in the order in which the structure lists them.", "Wavevectors q are in the reciprocal axes of the conventional cell.", "The vibrations are calculated without spin–orbit coupling, which can shift them with such heavy atoms.", "The remaining notes are on the crystal's structure and ground state.", "Without spin–orbit coupling, the gap in r²SCAN+rVV10 of a compound of Pb, Bi or Po can be far wider than the real one, as it is in PbTe and Bi₂Te₃.", "With spin–orbit coupling a gap in r²SCAN+rVV10 is usually too narrow, so it needn't be nearer the real one than the gap without."], "caution": "Some of these results are doubtful; see the notes after them.", "values": {"conductivity_W_per_m_K": 1.6, "conductivity_by_axis_W_per_m_K": null, "isotopically_pure_conductivity_W_per_m_K": 1.6, "conductivity_in_100_nm_grains_W_per_m_K": 1.2, "frequency_below_which_heat_is_carried_in_100_nm_grains_cm-1": {"50%": 29, "90%": 105}, "percent_of_heat_by_the_lowest_three_branches_in_100_nm_grains": 39, "lattice_thermal_diffusivity_mm2_per_s": 1.2, "isochoric_heat_capacity_MJ_per_m3_K": 1.33, "heat_carriers": {"median_free_path_nm": 40, "median_speed_km_per_s": 1.4, "median_lifetime_ps": 28, "percent_of_heat_capacity_that_carries_half_the_heat": 0.84}, "frequency_below_which_heat_is_carried_cm-1": {"50%": 27, "90%": 71}, "percent_of_heat_by_frequency_cm-1": {"0 to 20": 32, "20 to 40": 40, "40 to 60": 15, "60 to 80": 4, "80 to 100": 1, "100 to 120": 3, "over 120": 5}, "percent_of_heat_by_branch": {"1": 22, "2": 14, "3": 10, "4": 5, "5": 20, "6": 8, "7 to 30": 21}, "modes_that_carry_the_most_heat": [{"branch": 5, "at": "q = (0, 1/11, 1/3)", "equivalent_wavevectors": 6, "frequency_cm-1": 26, "speed_km_per_s": 2.7, "lifetime_ps": 35, "percent_of_heat": 3.0}, {"branch": 3, "at": "q = (0, 0, 1/3)", "equivalent_wavevectors": 2, "frequency_cm-1": 4, "speed_km_per_s": 2.2, "lifetime_ps": 1100, "percent_of_heat": 2.9}, {"branch": 5, "at": "q = (1/11, 0, 0)", "equivalent_wavevectors": 6, "frequency_cm-1": 26, "speed_km_per_s": 2.6, "lifetime_ps": 33, "percent_of_heat": 2.7}, {"branch": 5, "at": "q = (0, 1/11, 2/3)", "equivalent_wavevectors": 6, "frequency_cm-1": 26, "speed_km_per_s": 2.8, "lifetime_ps": 35, "percent_of_heat": 2.6}, {"branch": 1, "at": "q = (1/11, 0, 0)", "equivalent_wavevectors": 6, "frequency_cm-1": 13, "speed_km_per_s": 1.7, "lifetime_ps": 61, "percent_of_heat": 2.3}, {"branch": 1, "at": "q = (1/11, 0, 1/3)", "equivalent_wavevectors": 6, "frequency_cm-1": 12, "speed_km_per_s": 1.6, "lifetime_ps": 75, "percent_of_heat": 2.3}, {"branch": 5, "at": "q = (1/11, 0, 1/3)", "equivalent_wavevectors": 6, "frequency_cm-1": 27, "speed_km_per_s": 2.4, "lifetime_ps": 31, "percent_of_heat": 2.1}, {"branch": 5, "at": "q = (0, 1/11, 1)", "equivalent_wavevectors": 6, "frequency_cm-1": 27, "speed_km_per_s": 2.6, "lifetime_ps": 36, "percent_of_heat": 2.0}], "heat_capacity_weighted_anharmonic_linewidth_percent_of_frequency": 4.3, "cubic_forces_at_classical_thermal_displacements_percent_of_harmonic": 19, "four_phonon_percent_of_heat_carrying_phonons_scattering": 10, "tunnelling_percent_of_conductivity": 12}, "structure": {"cell": {"a": 4.197, "c": 59.633}, "sites": [["Bi", "3a", 0, 0, 0], ["Bi", "3a", 0, 0, 0.1013], ["Bi", "3a", 0, 0, 0.4937], ["Bi", "3a", 0, 0, 0.6072], ["Te", "3a", 0, 0, 0.1907], ["Te", "3a", 0, 0, 0.4046], ["Te", "3a", 0, 0, 0.9103], ["S", "3a", 0, 0, 0.3038], ["S", "3a", 0, 0, 0.689], ["S", "3a", 0, 0, 0.7979]], "relaxed_in": "r²SCAN+rVV10", "starting_structure": "a calculated one from the Materials Project"}, "ground_state": {"method": "r²SCAN+rVV10", "program": "dft", "energy_above_hull_meV_per_atom": 14, "magnetic_order": "none"}, "notes_on_the_results": {"notes": ["The values by direction aren't settled, since the mesh of phonons is too coarse for them.", "The conductivity would be 11% higher without four-phonon scattering, and 2% lower in the relaxation-time approximation.", "Tunnelling isn't calculated again for the mean values without four-phonon scattering, with one isotope of each element and in grains, but is held at 0.20 W/(m K).", "By the fitted force constants, the lowest optical mode at Γ is 15 cm⁻¹, moving the atoms mostly perpendicular to c, with 71% of its kinetic energy on Bi (21% on Bi1 and 20% on Bi4) and 23% on Te; and the lowest mode of the waves that double the cell, at q = (0, 0, 3/2), is 11 cm⁻¹, moving the atoms mostly perpendicular to c, with 63% of its kinetic energy on Bi (32% on Bi2 and 30% on Bi3) and 33% on Te (17% on Te2 and 16% on Te1). Under 40 cm⁻¹ the fit can be off by tens of cm⁻¹, and can hide a weak instability.", "At 300 K its phonons are strongly damped. Heat then also shifts their frequencies, which is left out, and can change the value by a third or more.", "A separate calculation of its harmonic spectrum, by frozen waves, found no imaginary mode at its own wavevectors."]}, "run_times": {"this_property": ["Drawing of randomly displaced supercells: 1 s on 4 vCPUs (AMD EPYC).", "r²SCAN+rVV10 single point, 146 runs: from 7 s (40 atoms, 4 k-points) to 47 s (50 atoms, 24 k-points) on 16 vCPUs, summing to 32 min.", "r²SCAN DFPT permittivity and Born charges with their ground state (10 atoms, 169 k-points, 392-point k-mesh for the density and further k-points of its own for the field's response): 48 min on 4 vCPUs (AMD EPYC 7R43).", "phono3py and FourPhonon, phonon Boltzmann transport with three-phonon scattering and randomly sampled four-phonon processes, after a fit of force constants to given forces (10 atoms, 1,089 three-phonon q-points): 6.2 min on 16 vCPUs (Intel Xeon).", "Together these used 13 vCPU-hours."]}}